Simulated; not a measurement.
{"formula": "ZrSeS2", "space_group": "P2_1/m", "property": "electric field gradients and quadrupole couplings", "method": {"name": "r²SCAN+rVV10", "program": "dft", "known_error": "In our tests on 74 crystals, 83 quadrupole couplings of various elements lay typically 10% from the measured ones, and within 25% four times in five, though small ones can be far off."}, "notes": ["The gradients are for atoms at rest. Vzz is the tensor's principal value of largest size. A coupling is the size of eQVzz/h, for the isotope's tabulated quadrupole moment Q (Stone, IAEA, INDC(NDS)-0833, 2021). A site's number counts its element's sites in the structure's order."], "caution": "Some of these results are doubtful; see the notes after them.", "values": {"sites": {"Zr": {"Vzz_1e21_V_per_m2": 0.95, "asymmetry": 0.19, "isotope": "91Zr", "quadrupole_coupling_size_MHz": 4.06, "highest_NQR_line_MHz": 1.21}, "Se": {"Vzz_1e21_V_per_m2": -3.81, "asymmetry": 0.81}, "S1": {"Vzz_1e21_V_per_m2": 22.5, "asymmetry": 0.12, "Vzz_axis": "towards a neighbouring S", "isotope": "33S", "quadrupole_coupling_size_MHz": 37.7, "highest_NQR_line_MHz": 18.9}, "S2": {"Vzz_1e21_V_per_m2": 22.6, "asymmetry": 0.12, "Vzz_axis": "towards a neighbouring S", "isotope": "33S", "quadrupole_coupling_size_MHz": 37.9, "highest_NQR_line_MHz": 19.0}}}, "structure": {"cell": {"a": 5.345, "b": 3.687, "c": 9.122, "beta": 97.41}, "sites": [["Zr", "2e", 0.2139, 0.25, 0.3357], ["Se", "2e", 0.7367, 0.25, 0.4409], ["S", "2e", 0.0201, 0.25, 0.8316], ["S", "2e", 0.6325, 0.25, 0.8355]], "relaxed_in": "r²SCAN+rVV10", "starting_structure": "a calculated one from the Open Quantum Materials Database"}, "ground_state": {"method": "r²SCAN+rVV10", "program": "dft", "energy_above_hull_meV_per_atom": 54, "magnetic_order": "none"}, "notes_on_the_results": {"notes": ["By Löwdin's projections, S1's p orbital along the axis of Vzz holds 1.06 electrons, and the two across it 1.62 each on average; S2's p orbital along the axis of Vzz holds 1.06 electrons, and the two across it 1.62 each on average. These counts move charge from anions to cations, so they compare only between sites with like neighbours, and to about 0.03 electron. In our tests such counts followed large changes of a gradient, but not always those of about 10%.", "Where the asymmetry is near 1, Vzz's sign and axis say little.", "The remaining notes are on the crystal's structure and ground state.", "The crystal lies 54 meV per atom above another structure of this formula, one from our own calculations in space group P2_1/m too but with its atoms arranged differently.", "At its size, the gap in r²SCAN+rVV10 is typically 20 to 40% too narrow, by our tests, and can be under half the real one."]}, "run_times": {"this_property": ["r²SCAN+rVV10 single point with electric field gradients (8 atoms, 210 k-points): 11 s on 4 vCPUs (AMD EPYC).", "r²SCAN+rVV10 single point (8 atoms, 210 k-points): 13 s on 4 vCPUs (AMD EPYC).", "Together these used 96 vCPU-seconds."]}}